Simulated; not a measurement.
{"formula": "RhPtZn4Si2", "space_group": "P-6m2", "property": "orbital make-up of the electronic states", "method": {"name": "r²SCAN, with Löwdin's projections of the states", "program": "our DFT code", "known_error": "In our tests on 61 crystals, our DFT code and VASP agreed within 0.05 eV on a centre and 1 point on a share nine times in ten, but another choice of orbitals often changes a share by 10 to 60% of itself, and typically moves a centre by 0.1 eV, or by 0.3 for an early metal's d and 0.7 for a metal's p."}, "notes": ["Our DFT code projects the states on free atoms' orbitals, made orthogonal by Löwdin's method, and our own script averages over energy, so counts and shares are approximate.", "A shell's centre is the mean energy of the middle 80% of its filled states, over all its element's atoms, and its marks are the means around their 10% and 90% points. Its count includes its share of the bonds, so a formally empty shell has one too.", "In our tests against measurement (in arXiv:1505.05245 and arXiv:2007.11150), r²SCAN put the d states of Zn and Cd 1.6 to 3.2 eV too high.", "Energies are from the Fermi level, and states are counted down to −12 eV, or −17 for Zn 3d and Si 3p. A shell may have gaps between its marks, so its centre is a mean and needn't be a level. Weight in a distant band can pull a mark far out, and the centre too.", "Densities of states are of both spins, and are converged to about 5%, except beside narrow peaks and in dips. Those at the Fermi level are averaged over about 0.1 eV, so beside a steep edge they take in its tail.", "The rest of the states lies in shells that aren't named, such as most elements' outer s, or in no orbital, as between the atoms. Most metals' empty p shells aren't projected on, so their neighbours' counts and shares take in part of that weight.", "These states are calculated without spin–orbit coupling, which would split Pt 5d."], "structure": {"cell": {"a": 4.096, "c": 8.108}, "sites": [["Rh", "1a", 0, 0, 0], ["Pt", "1d", "1/3", "2/3", 0.5], ["Zn", "2g", 0, 0, 0.3213], ["Zn", "2h", "1/3", "2/3", 0.1668], ["Si", "1e", "2/3", "1/3", 0], ["Si", "1f", "2/3", "1/3", 0.5]], "relaxed_in": "r²SCAN", "starting_structure": "a calculated one from the Open Quantum Materials Database"}, "values": {"filled_shells": {"Rh 4d": {"electrons_per_atom": 8.6, "centre_eV": -3.73, "lower_mark_eV": -6.5, "upper_mark_eV": -1.9}, "Pt 5d": {"electrons_per_atom": 9.1, "centre_eV": -5.22, "lower_mark_eV": -7.7, "upper_mark_eV": -2.9}, "Zn 3d": {"electrons_per_atom": 10.0, "centre_eV": -8.06, "lower_mark_eV": -8.5, "upper_mark_eV": -7.3}, "Si 3p": {"electrons_per_atom": 3.4, "centre_eV": -4.54, "lower_mark_eV": -8.4, "upper_mark_eV": -1.1}}, "states_at_the_fermi_level_per_eV_per_atom": 0.15, "mean_states_per_eV_per_atom_in_ranges_from_the_fermi_level": {"−1.5 to 0 eV": 0.22, "−0.3 to 0 eV": 0.14, "0 to 0.3 eV": 0.15, "0 to 1.5 eV": 0.27}, "shares_at_the_fermi_level_percent": {"Si 3p": 41, "Rh 4d": 16, "Pt 5d": 9, "Zn 3d": 2, "the rest": 32}, "states_at_the_fermi_level_per_eV_per_atom_of_its_element": {"Rh 4d": 0.2, "Pt 5d": 0.11, "Zn 3d": 0.005, "Si 3p": 0.24}}, "ground_state": {"method": "r²SCAN", "program": "our DFT code", "energy_above_hull_meV_per_atom": 32, "magnetic_order": "none"}, "notes_on_the_results": {"notes": ["Within 1.5 eV of the Fermi level the density of states, per eV and atom and averaged over about 0.1 eV, is highest (0.49) at the lower end of that range. Within 1.5 eV of the Fermi level it is lowest (0.12) at −0.30 eV."]}, "run_times": {"this_property": ["Our DFT code, r²SCAN single point with density of states (8 atoms, 500 k-points, 2,888-point k-mesh for the density of states): 60 s on 4 vCPUs (AMD EPYC)."]}}